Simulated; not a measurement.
{"formula": "(NO2)SbF6", "space_group": "Cmmm", "property": "effective masses", "method": {"name": "r²SCAN+rVV10 without spin–orbit coupling or phonons, as the bare bands' conductivity masses, averaged over each edge's carriers at 300 K", "program": "The DFT code and BoltzTraP2 26.3.1"}, "notes": ["A carrier's mass is the harmonic mean over directions.", "The distance to the next band is the least at one k-point, among the states within 0.1 eV of the edge.", "Values are capped at 50 mₑ. A heavier mass is only rough, and the interpolation's noise can make it far too light.", "Coordinates of k are in the reciprocal axes of the conventional cell.", "The remaining notes are on the crystal's structure and ground state.", "In a crystal of molecules, the gap in r²SCAN+rVV10 was typically 35 to 45% narrower than by G₀W₀ in our tests."], "structure": {"cell": {"a": 6.795, "b": 6.857, "c": 5.547}, "sites": [["Sb", "2a", 0, 0, 0], ["N", "2c", 0.5, 0, 0.5], ["O", "4j", 0, 0.3375, 0.5], ["F", "4i", 0, 0.2749, 0], ["F", "8o", 0.1938, 0, 0.2462]], "relaxed_in": "r²SCAN+rVV10", "starting_structure": "a calculated one from the Materials Project"}, "values": {"electron_mass_mₑ": 9.3, "electron_masses_by_direction_mₑ": {"along b": 5.1, "along a": 8.2, "along c": "over 50"}, "electron_density_of_states_mass_mₑ": 12, "effective_density_of_conduction_states_at_300_K_per_cm3": 1.1e+21, "conduction_bottom_at": "zone-boundary point k = (0, 1, 0.5)", "distance_to_the_next_conduction_band_eV": 0.03, "hole_mass_mₑ": 8.6, "hole_masses_by_direction_mₑ": {"along c": 6.7, "along a": 7.2, "along b": 16}, "hole_density_of_states_mass_mₑ": 15, "effective_density_of_valence_states_at_300_K_per_cm3": 1.4e+21, "valence_top_at": "zone-boundary point k = (0.5, 0.5, 0)", "distance_to_the_next_valence_band_eV": 0.0}, "ground_state": {"method": "r²SCAN+rVV10", "program": "dft", "energy_above_hull_meV_per_atom": 0, "magnetic_order": "none"}, "notes_on_the_results": {"notes": ["Electrons, whose edge lies at the zone-boundary point k = (0, 1, 0.5): 5.11 mₑ along b, 8.15 along a and 260 along c, with a harmonic mean of 9.30. Their density-of-states mass, with all bands and valleys, is 12.2 mₑ. At the edge's own wavevector, the next band lies 0.12 eV higher. Among the states within 0.1 eV of the edge, that vertical distance falls to about 0.03 eV."], "on_the_method": {"known_error": "We have no test on crystals of molecules or on bands as narrow as its electrons' and holes', whose masses depend strongly on the functional, and whose real carriers often hop as small polarons."}}, "run_times": {"this_property": ["r²SCAN+rVV10 single point with band energies (10 atoms, 64 k-points, bands at 75 k-points): 10 s on 4 vCPUs (AMD EPYC).", "r²SCAN+rVV10 single point with band energies, 4 runs (10 atoms, 64 k-points): from 7 s (bands at 158 k-points) to 10 s (bands at 320 k-points) on 16 vCPUs (AMD EPYC), summing to 35 s.", "BoltzTraP2, band interpolation and Boltzmann transport (10 atoms, 6 bands, 491 irreducible k-points): 8 s on 4 vCPUs (AMD EPYC).", "Together these used 11 vCPU-minutes."]}}